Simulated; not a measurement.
{"molecule": "VOBr", "what": "How bromooxovanadium ionises, takes up an electron and breaks into ions, in the gas", "formula": "BrOV", "about": "Each species is calculated as one molecule in vacuum, in its lowest form found. Molecules are chosen to fill series, and some have never been made.", "series": ["The ions of MOBr, in the gas", "The ions of V(O)X, in the gas", "The ions of VOₙBr, in the gas", "The ions of VOBrₙ, in the gas", "Ions by the loss of O from MOBr, in the gas", "Ions by the loss of O from V(O)X, in the gas", "Ions by the loss of O from VOBrₙ, in the gas", "Ions by the loss of Br from MOBr, in the gas", "Ions by the loss of X from V(O)X, in the gas", "Ions by the loss of Br from VOₙBr, in the gas", "Ions by the loss of Br from VOBrₙ, in the gas"], "method": {"program": "PySCF 2.15.1, with density fitting. Our own code converges most of its orbitals, by direct minimisation, moves the atoms, and does some of its sums in a faster order.", "structures": "Relaxed in ωB97X-D3(BJ) and def2-TZVP (def2-SVP on C and H past 12 atoms), with core potentials beyond Kr, and with diffuse s and p functions for an anion. Differences of its forces gave the harmonic vibrations. Hirshfeld's charges and spins rest on spherical, spin-restricted Hartree–Fock atoms in their ground configurations, with fractional fillings.", "search": "A neutral's shapes, conformers and spins were searched with the learned potential OrbMol-v2, and then with DFT. Each ion was relaxed in its likely spins, first in def2-SVP, from the neutral's structure, from forms that the potential proposed and, with up to 8 atoms, from stretched and bent ones. It's the lowest form that any start reached, even if its bonds changed. Other isomers weren't searched for, and may lie lower.", "energies": "Differences of single points on those structures, with all electrons and scalar relativity (X2C), in x2c-TZVPPall with diffuse s, p and d functions (on H, x2c-TZVPall with a diffuse s). Each electronic state is the lowest found in ωB97X-D3(BJ), and the other methods start from it. Open shells are unrestricted, and so is a singlet where that was found to lower it. The main method is ωB97M-V, whose VV10 term is added after convergence, and B2GP-PLYP is a double hybrid. Each species has the spin that is lowest in ωB97M-V, unless all three other functionals put another lower. PBE0, and r²SCAN more so, tend to spread a hole or an extra electron too widely, which makes such ions too stable. An anion counts only if it holds its electron, in ωB97M-V and at its own structure, since the energy of one that doesn't depends on the basis.", "CCSD(T)": "On BHandHLYP's determinant of the same state, in x2c-QZVPPall with diffuse s to f functions (on H, x2c-TZVPPall with diffuse s and p). The empty orbitals are cut to the natural ones with fillings over about 10⁻⁴, and MP2 adds the rest. The valence is correlated, with the outer core of groups 1 to 12 and the filled d shell of groups 13 and 14. It isn't extrapolated to a complete basis.", "shared_terms": "Every method's value includes the same spin–orbit shift, from two-component X2C with Boettger's screening, in a split-valence basis, with 30% exact and 70% non-collinear Slater exchange, whose spin part is scaled where a transition metal's spin would otherwise change. In tests that scaling itself lowered a state by up to 0.14 eV (2% of an ionisation energy), and which states had it isn't recorded. The shift can also miss much of a degenerate level's lowering, which matters most in small radicals of heavy metals. Adiabatic values and thresholds are for 0 K, with the same unscaled zero-point energies. Vertical ones have none. An affinity is positive where the anion lies below the neutral.", "neutrals_whose_search_was_refined_in_PBE0-D3(BJ)_in_dft": ["VBr"]}, "checks_against_measurements": ["On 24 measured vertical ionisation energies of transition metals' compounds (d⁰ and d¹⁰ halides and oxides, metallocenes and two carbonyls), ωB97M-V is off by a mean of 0.22 eV (2.3%), which passes the limit of 5% that was set beforehand, as do its trends. It had no case like this one, so this counts as unchecked.", "On 23 measured adiabatic ionisation energies of transition metals' compounds (small oxides, carbonyls, Cp compounds and three monofluorides), ωB97M-V is off by a mean of 0.22 eV (2.9%), which passes the limit of 5% that was set beforehand, as do its trends. It had no case like this one, so this counts as unchecked.", "On 36 measured adiabatic electron affinities of transition metals' compounds (mostly oxides and carbonyls, with only two halides), ωB97M-V is off by a mean of 0.20 eV (9.8%), which passes the limit of 12% that was set beforehand, as do its trends. It had no case like this one, so this counts as unchecked.", "On 14 measured vertical detachment energies (two thirds of them of metal halides' closed-shell anions), ωB97M-V is off by a mean of 0.13 eV (2.7%), but that is too few to judge. It gave no value for 1 more. Its mean signed error is -2.0%, and its largest is 0.22 eV. Its differences between related molecules are 17% off, and 5 of the 5 that are clearly not zero have the right sign. The other methods' mean errors are PBE0-D3(BJ) 11.1% on 14, r²SCAN-D4 15.0% on 14, B2GP-PLYP-D3(BJ) 5.4% on 14, CCSD(T) 1.2% on 14.", "On 16 measured thresholds of dissociative ionisation (of halomethanes, three hydrides and three carbonyls), ωB97M-V is off by a mean of 0.25 eV (2.1%), which passes the limit of 3% that was set beforehand, as do its trends. It had no case like this one, so this counts as unchecked.", "Vertical affinities and the other thresholds have no check of their own."], "check_of_the_search": "120 of these molecules, of up to 25 atoms, were drawn at random and calculated again from other starts, with twice the search. Of 63 main-group ones, 59 kept their ionisation energies and adiabatic affinity within 0.05 eV (about 0.5% of an ionisation energy), and in 1 a value changed by over 0.2 eV or only one search found the ion. Of 57 with a transition metal, 54 kept their ionisation energies and adiabatic affinity within 0.05 eV (about 0.5% of an ionisation energy), and in none a value changed by over 0.2 eV or only one search found the ion.", "check_in_a_second_code": "Psi4 1.11 repeated ωB97M-V's single points for 56 small molecules drawn at random, from its own first guess and with no search for the electronic state. Of 99 adiabatic ionisation energies and affinities, 88 agree within 0.02 eV (about 0.2% of an ionisation energy, or 1% of an affinity), and 9 differ by over 0.1 eV. In 8 of those Psi4's total energies are the higher, as they would be if it stopped in a higher state. The median difference is 0.3 meV. ", "doubts": ["Some of these results are doubtful; see the notes after them."], "ionisation": {"vertical_ionisation_energy": {"eV": {"ωB97M-V": 9.41, "PBE0-D3(BJ)": 9.29, "r²SCAN-D4": 8.86, "B2GP-PLYP-D3(BJ)": 9.37, "CCSD(T)": 9.08}, "agreement": "They agree on its sign, and span 0.55 eV (6% of ωB97M-V's).", "of_which_eV": {"spin–orbit": -0.02}}, "adiabatic_ionisation_energy": {"eV": {"ωB97M-V": 8.84, "PBE0-D3(BJ)": 8.73, "r²SCAN-D4": 8.31, "B2GP-PLYP-D3(BJ)": 8.4, "CCSD(T)": 8.6}, "agreement": "They agree on its sign, and span 0.53 eV (6% of ωB97M-V's).", "of_which_eV": {"zero-point": 0.02, "spin–orbit": -0.01}}, "the_ion's_relaxation_from_the_neutral's_structure_in_ωB97M-V_eV": -0.6, "the_orbital_that_is_emptied_in_ωB97M-V": {"percent_on": {"V 3d": 92, "Br 4p": 6}, "rms_radius_Å": 1.1, "without_that_electron_it_is_a": "doublet"}}, "attachment": {"vertical_electron_affinity": {"eV": {"ωB97M-V": 1.59, "PBE0-D3(BJ)": 1.74, "r²SCAN-D4": 1.85, "B2GP-PLYP-D3(BJ)": 1.54, "CCSD(T)": 1.64}, "agreement": "They agree on its sign, and span 0.31 eV (19% of ωB97M-V's).", "of_which_eV": {"spin–orbit": 0.0}}, "adiabatic_electron_affinity": {"eV": {"ωB97M-V": 1.74, "PBE0-D3(BJ)": 1.87, "r²SCAN-D4": 2.01, "B2GP-PLYP-D3(BJ)": 1.69, "CCSD(T)": 1.8}, "agreement": "They agree on its sign, and span 0.32 eV (18% of ωB97M-V's).", "of_which_eV": {"zero-point": 0.01, "spin–orbit": 0.0}}, "anion's_vertical_detachment_energy": {"eV": {"ωB97M-V": 1.87, "PBE0-D3(BJ)": 1.99, "r²SCAN-D4": 2.06, "B2GP-PLYP-D3(BJ)": 1.76, "CCSD(T)": 1.86}, "agreement": "They agree on its sign, and span 0.30 eV (16% of ωB97M-V's).", "of_which_eV": {"spin–orbit": 0.0}}, "the_ion's_relaxation_from_the_neutral's_structure_in_ωB97M-V_eV": -0.14, "the_extra_electron's_orbital_in_the_relaxed_anion_in_ωB97M-V": {"percent_on": {"V 4s": 51, "V 3d": 30, "O 2p": 9, "beyond the free atoms' filled and partly filled shells": 9}, "rms_radius_Å": 1.8, "without_that_electron_it_is_a": "triplet"}}, "breaking": {"a_threshold_is": "The least energy that an electron has to bring, for two parts at rest in their lowest forms. An ion can appear later than that, since no barrier or rate of breaking is calculated, and attachment happens only at the molecule's resonances, which aren't calculated either. A negative threshold means that the step gives out energy. To break a bond into neutrals or an ion pair, an electron usually has to excite the molecule first, which can take several eV more than the energy given. Only the breaks that are listed were calculated, and another, such as one within a ligand or the loss of H2 or HX, may need less.", "breaks": [{"parts": [{"species": "VBr", "name": "vanadium monobromide", "spins": {"VBr": "quintet", "VBr⁺": "quartet", "VBr⁻": "quartet"}, "in_ωB97M-V_eV": {"adiabatic ionisation energy": 7.38, "adiabatic electron affinity": 1.22}}, {"species": "O", "name": "oxygen atom", "spins": {"O": "triplet", "O⁺": "quartet", "O⁻": "doublet"}, "in_ωB97M-V_eV": {"adiabatic ionisation energy": 13.79, "adiabatic electron affinity": 1.47}}], "thresholds": [{"bond dissociation energy at 0 K": "VOBr → VBr + O", "eV": {"ωB97M-V": 6.29, "PBE0-D3(BJ)": 6.2, "r²SCAN-D4": 6.46, "B2GP-PLYP-D3(BJ)": 6.69, "CCSD(T)": 6.78}, "agreement": "They agree on its sign, and span 0.58 eV (9% of ωB97M-V's).", "of_which_eV": {"zero-point": -0.07, "spin–orbit": 0.0}}, {"dissociative ionisation": "e⁻ + VOBr → VBr⁺ + O + 2 e⁻", "eV": {"ωB97M-V": 13.67, "PBE0-D3(BJ)": 13.64, "r²SCAN-D4": 13.87, "B2GP-PLYP-D3(BJ)": 14.01, "CCSD(T)": 14.13}, "agreement": "They agree on its sign, and span 0.49 eV (4% of ωB97M-V's).", "of_which_eV": {"zero-point": -0.07, "spin–orbit": -0.01}, "dissociation_energy_of_VOBr⁺_into_these_in_ωB97M-V_eV": 4.83}, {"dissociative ionisation": "e⁻ + VOBr → VBr + O⁺ + 2 e⁻", "eV": {"ωB97M-V": 20.08, "PBE0-D3(BJ)": 20.03, "r²SCAN-D4": 20.15, "B2GP-PLYP-D3(BJ)": 20.34, "CCSD(T)": 20.28}, "agreement": "They agree on its sign, and span 0.31 eV (2% of ωB97M-V's).", "of_which_eV": {"zero-point": -0.07, "spin–orbit": 0.0}, "dissociation_energy_of_VOBr⁺_into_these_in_ωB97M-V_eV": 11.24}, {"dissociative attachment": "e⁻ + VOBr → VBr⁻ + O", "eV": {"ωB97M-V": 5.08, "PBE0-D3(BJ)": 5.2, "r²SCAN-D4": 5.55, "B2GP-PLYP-D3(BJ)": 5.5, "CCSD(T)": 5.46}, "agreement": "They agree on its sign, and span 0.47 eV (9% of ωB97M-V's).", "of_which_eV": {"zero-point": -0.08, "spin–orbit": 0.0}, "dissociation_energy_of_VOBr⁻_into_these_in_ωB97M-V_eV": 6.82}, {"dissociative attachment": "e⁻ + VOBr → VBr + O⁻", "eV": {"ωB97M-V": 4.82, "PBE0-D3(BJ)": 4.83, "r²SCAN-D4": 4.97, "B2GP-PLYP-D3(BJ)": 5.32, "CCSD(T)": 5.39}, "agreement": "They agree on its sign, and span 0.57 eV (12% of ωB97M-V's).", "of_which_eV": {"zero-point": -0.07, "spin–orbit": 0.0}, "dissociation_energy_of_VOBr⁻_into_these_in_ωB97M-V_eV": 6.57}, {"ion pair": "e⁻ + VOBr → VBr⁺ + O⁻ + e⁻", "eV": {"ωB97M-V": 12.2, "PBE0-D3(BJ)": 12.28, "r²SCAN-D4": 12.38, "B2GP-PLYP-D3(BJ)": 12.63, "CCSD(T)": 12.74}, "agreement": "They agree on its sign, and span 0.54 eV (4% of ωB97M-V's).", "of_which_eV": {"zero-point": -0.07, "spin–orbit": -0.01}}]}, {"parts": [{"species": "VO", "name": "vanadium monoxide", "spins": {"VO": "quartet", "VO⁺": "triplet", "VO⁻": "triplet"}, "in_ωB97M-V_eV": {"adiabatic ionisation energy": 7.2, "adiabatic electron affinity": 1.14}}, {"species": "Br", "name": "bromine atom", "spins": {"Br": "doublet", "Br⁺": "triplet", "Br⁻": "singlet"}, "in_ωB97M-V_eV": {"adiabatic ionisation energy": 11.71, "adiabatic electron affinity": 3.23}}], "thresholds": [{"bond dissociation energy at 0 K": "VOBr → VO + Br", "eV": {"ωB97M-V": 3.83, "PBE0-D3(BJ)": 3.7, "r²SCAN-D4": 3.68, "B2GP-PLYP-D3(BJ)": 3.85, "CCSD(T)": 3.84}, "agreement": "They agree on its sign, and span 0.17 eV (4% of ωB97M-V's).", "of_which_eV": {"zero-point": -0.02, "spin–orbit": -0.15}}, {"dissociative ionisation": "e⁻ + VOBr → VO⁺ + Br + 2 e⁻", "eV": {"ωB97M-V": 11.04, "PBE0-D3(BJ)": 11.16, "r²SCAN-D4": 11.28, "B2GP-PLYP-D3(BJ)": 11.07, "CCSD(T)": 11.11}, "agreement": "They agree on its sign, and span 0.24 eV (2% of ωB97M-V's).", "of_which_eV": {"zero-point": -0.02, "spin–orbit": -0.15}, "dissociation_energy_of_VOBr⁺_into_these_in_ωB97M-V_eV": 2.19}, {"dissociative ionisation": "e⁻ + VOBr → VO + Br⁺ + 2 e⁻", "eV": {"ωB97M-V": 15.54, "PBE0-D3(BJ)": 15.45, "r²SCAN-D4": 15.49, "B2GP-PLYP-D3(BJ)": 15.52, "CCSD(T)": 15.51}, "agreement": "They agree on its sign, and span 0.09 eV (1% of ωB97M-V's).", "of_which_eV": {"zero-point": -0.02, "spin–orbit": -0.2}, "dissociation_energy_of_VOBr⁺_into_these_in_ωB97M-V_eV": 6.7}, {"dissociative attachment": "e⁻ + VOBr → VO⁻ + Br", "eV": {"ωB97M-V": 2.69, "PBE0-D3(BJ)": 2.77, "r²SCAN-D4": 2.83, "B2GP-PLYP-D3(BJ)": 2.89, "CCSD(T)": 2.63}, "agreement": "They agree on its sign, and span 0.26 eV (10% of ωB97M-V's).", "of_which_eV": {"zero-point": -0.03, "spin–orbit": -0.15}, "dissociation_energy_of_VOBr⁻_into_these_in_ωB97M-V_eV": 4.44}, {"dissociative attachment": "e⁻ + VOBr → VO + Br⁻", "eV": {"ωB97M-V": 0.6, "PBE0-D3(BJ)": 0.44, "r²SCAN-D4": 0.35, "B2GP-PLYP-D3(BJ)": 0.61, "CCSD(T)": 0.58}, "agreement": "They agree on its sign, and span 0.26 eV (43% of ωB97M-V's).", "of_which_eV": {"zero-point": -0.02, "spin–orbit": 0.0}, "dissociation_energy_of_VOBr⁻_into_these_in_ωB97M-V_eV": 2.35}, {"ion pair": "e⁻ + VOBr → VO⁺ + Br⁻ + e⁻", "eV": {"ωB97M-V": 7.81, "PBE0-D3(BJ)": 7.89, "r²SCAN-D4": 7.96, "B2GP-PLYP-D3(BJ)": 7.84, "CCSD(T)": 7.85}, "agreement": "They agree on its sign, and span 0.15 eV (2% of ωB97M-V's).", "of_which_eV": {"zero-point": -0.02, "spin–orbit": 0.0}}]}], "notes": ["In ωB97M-V the lowest dissociative ionisation here is e⁻ + VOBr → VO⁺ + Br + 2 e⁻, at 11.04 eV. It's the lowest in the other methods too.", "In ωB97M-V the lowest dissociative attachment here is e⁻ + VOBr → VO + Br⁻, at 0.60 eV. It's the lowest in the other methods too."]}, "structures": [{"species": "VOBr", "spin": "triplet", "⟨S²⟩_in_ωB97M-V": 2.03, "spins_relaxed": ["singlet", "triplet"], "electronic_energies_of_other_low_spins_over_this_one_eV": {"singlet": {"ωB97M-V": 0.42, "PBE0-D3(BJ)": 0.34, "r²SCAN-D4": 0.18, "B2GP-PLYP-D3(BJ)": 0.33, "note": "This is a mixture of spins (⟨S²⟩ is 1.00 in ωB97M-V), so the pure singlet's gap may differ much. It's probably about twice as large."}}, "starts_relaxed": {"by the learned potential": 14, "by DFT": 10}, "in_ωB97X-D3(BJ)": {"parts": [{"part": "V", "count": 1, "Hirshfeld_charge_e": 0.64, "Hirshfeld_spin": 2.14}, {"part": "O", "count": 1, "distances_Å": {"V–O": 1.568}, "Hirshfeld_charge_e": -0.36, "Hirshfeld_spin": -0.15}, {"part": "Br", "count": 1, "distances_Å": {"V–Br": 2.409}, "Hirshfeld_charge_e": -0.27, "Hirshfeld_spin": 0.02}], "angles_degrees": {"Br–V–O": [150]}, "zero_point_energy_eV": 0.093, "harmonic_wavenumbers_cm⁻¹": "78 304 1112", "atoms_Å": "V 0.000 0.000 0.000; O -0.192 0.840 1.309; Br 1.420 -1.314 -1.435"}}, {"species": "VOBr⁺", "spin": "doublet", "⟨S²⟩_in_ωB97M-V": 0.77, "spins_relaxed": ["doublet", "quartet"], "starts_relaxed": {"by the learned potential": 24, "by DFT": 9}, "in_ωB97X-D3(BJ)": {"parts": [{"part": "V", "count": 1, "Hirshfeld_charge_e": 1.03, "Hirshfeld_spin": 1.12}, {"part": "O", "count": 1, "distances_Å": {"V–O": 1.515}, "Hirshfeld_charge_e": -0.14, "Hirshfeld_spin": -0.11}, {"part": "Br", "count": 1, "distances_Å": {"V–Br": 2.233}, "Hirshfeld_charge_e": 0.11, "Hirshfeld_spin": -0.01}], "angles_degrees": {"Br–V–O": [116]}, "zero_point_energy_eV": 0.113, "harmonic_wavenumbers_cm⁻¹": "188 418 1213", "atoms_Å": "V 0.000 0.000 0.000; O -0.516 1.424 -0.041; Br 0.670 -0.853 -1.952"}}, {"species": "VOBr⁻", "spin": "quartet", "⟨S²⟩_in_ωB97M-V": 3.78, "spins_relaxed": ["doublet", "quartet"], "electronic_energies_of_other_low_spins_over_this_one_eV": {"doublet": {"ωB97M-V": 0.41, "PBE0-D3(BJ)": 0.6, "r²SCAN-D4": 0.59, "B2GP-PLYP-D3(BJ)": 0.47, "note": "This is a mixture of spins (⟨S²⟩ is 1.71 in ωB97M-V), so the pure doublet's gap may differ much."}}, "starts_relaxed": {"by the learned potential": 40, "by DFT": 16}, "in_ωB97X-D3(BJ)": {"parts": [{"part": "V", "count": 1, "Hirshfeld_charge_e": -0.04, "Hirshfeld_spin": 3.04}, {"part": "O", "count": 1, "distances_Å": {"V–O": 1.625}, "Hirshfeld_charge_e": -0.53, "Hirshfeld_spin": -0.09}, {"part": "Br", "count": 1, "distances_Å": {"V–Br": 2.498}, "Hirshfeld_charge_e": -0.43, "Hirshfeld_spin": 0.05}], "angles_degrees": {"Br–V–O": [142]}, "zero_point_energy_eV": 0.081, "harmonic_wavenumbers_cm⁻¹": "106 247 949", "atoms_Å": "V 0.000 0.000 0.000; O -0.016 0.803 1.413; Br 1.487 -1.385 -1.452"}}], "notes_on_the_results": {"doubts": ["ωB97M-V is 0.56 eV from CCSD(T) for e⁻ + VOBr → VBr + O⁻ (and over 0.35 eV for 4 more thresholds), so the main value is unsure.", "CCSD(T) is unsure, since its triples move it by 1.01 eV for e⁻ + VOBr → VBr + O⁺ + 2 e⁻ (and over 0.6 eV for 5 more thresholds).", "In r²SCAN-D4, VBr⁺ slid away from the electronic state that it started in.", "The methods disagree on the spin of VBr⁻: the sextet is lower in PBE0-D3(BJ) and r²SCAN-D4, by up to 0.15 eV. The relaxed VBr⁻ is taken as the quartet in every method.", "In the reference determinant of CCSD(T), VO⁻ is a mixture of spins (⟨S²⟩ is 2.18, against 2.00 for a pure triplet), which makes CCSD(T) and B2GP-PLYP-D3(BJ) less sure.", "In the reference determinant of B2GP-PLYP-D3(BJ), VOBr⁺ at the neutral's structure is a mixture of spins (⟨S²⟩ is 1.11, against 0.75 for a pure doublet), which makes B2GP-PLYP-D3(BJ) less sure."]}, "run_times": ["search over shapes, conformers and spins, with the learned potential OrbMol-v2, 2 runs (2 to 3 atoms): 11 to 24 s each on 4 vCPUs (AMD EPYC).", "ωB97X-D3(BJ) relaxations of a neutral species, with its vibrations, and its single points in four functionals and with spin–orbit coupling, and its ions at that structure, its Hartree–Fock orbitals and its dipole in small fields, in PySCF, 5 runs (1 to 3 atoms): 18 to 735 s each on 4 vCPUs (AMD EPYC).", "CCSD(T) in a quadruple-zeta basis, in PySCF, 3 runs (3 atoms): 209 to 609 s each on 8 vCPUs (AMD EPYC).", "search over the ions' shapes, conformers and spins, with the learned potential OrbMol-v2 (3 atoms): 26 s on 4 vCPUs (AMD EPYC).", "ωB97X-D3(BJ) relaxations of a cation, with its vibrations, and its single points in four functionals and with spin–orbit coupling, in PySCF, 5 runs (1 to 3 atoms): 7 to 258 s each on 4 vCPUs (AMD EPYC).", "ωB97X-D3(BJ) relaxations of an anion, with its vibrations, and its single points in four functionals and with spin–orbit coupling, in PySCF, 5 runs (1 to 3 atoms): 10 to 460 s each on 4 vCPUs (AMD EPYC).", "CCSD(T) in a quadruple-zeta basis, in PySCF, 12 runs (1 to 2 atoms): 5 to 257 s each on 4 vCPUs (AMD EPYC, Intel Xeon)."]}